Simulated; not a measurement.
{"formula": "CdCr2Se4", "space_group": "Fd-3m", "property": "sound speeds, the Debye temperature, and rough estimates of the thermal conductivity", "method": {"name": "Christoffel's equation for sound, starting from the crystal as relaxed in RPBE", "program": "dft", "run_in": "RPBE", "by_quantity": ["Debye temperature, longitudinal speed of sound, transverse speed of sound: RPBE, from the elastic constants"], "in_general": "The elastic constants, from strained cells in the ground state's own method, give the speeds and the Debye temperature. Cahill's model gives the conductivity of a glass, and Slack's formula a rough one for the crystal, with no scattering calculated and the anharmonicity guessed from Poisson's ratio. In our test on 51 measured crystals, with r²SCAN's elastic constants, Slack's was typically off by a factor of 2.6, either way. The ground state's own program gives the stresses. Our own scripts fit the elastic constants to them, and apply the published formulas."}, "structure": {"origin_choice": 2, "cell": {"a": 10.992}, "sites": [["Cd", "8a", 0.125, 0.125, 0.125], ["Cr", "16d", 0.5, 0.5, 0.5], ["Se", "32e", 0.2658, 0.2658, 0.2658]], "relaxed_in": "RPBE", "starting_structure": "a measured one from the Crystallography Open Database"}, "values": {"longitudinal_sound_speed_of_a_polycrystal_in_km/s": 4.15, "shear_sound_speed_of_a_polycrystal_in_km/s": 2.15, "Debye_mean_of_the_sound_speeds_in_km/s": 2.39, "highest_sound_speed_in_any_direction_in_km/s": 4.36, "lowest_sound_speed_in_any_direction_in_km/s": 1.77, "acoustic_impedance_of_a_polycrystal_in_MRayl": 22.1, "Debye_temperature_from_the_elastic_constants_in_K": 248, "least_lattice_thermal_conductivity_at_300_K_by_Cahill's_model_in_W/(m_K)": 0.54, "lattice_thermal_conductivity_at_300_K_by_Slack's_formula_in_W/(m_K)": 1.7}, "notes_on_the_results": {"notes": ["Sound, from the elastic constants by the DFT code's RPBE: in a polycrystal 4.15 km/s lengthwise and 2.15 in shear, from a bulk modulus of 58.8 GPa, a shear modulus of 24.6 GPa and a density of 5.32 g/cm³. Its acoustic impedance is 22.1 MRayl.", "The three waves' speeds in km/s are 3.90, 2.44 and 2.44 along a. Over all directions they range from 1.77 to 4.36.", "Debye temperature: 248 K, from a mean speed of 2.39 km/s, which is over the single crystal's directions and weights the slowest waves most.", "Cahill's model gives 0.54 W/(m K) at 300 K for the conductivity that its lattice would have as a glass, which is roughly the least that it could have.", "Slack's formula gives 1.7 W/(m K) at 300 K, for 14 atoms in the primitive cell and a Grüneisen parameter of 1.88, which is only guessed from Poisson's ratio, 0.32. No scattering of phonons was calculated."]}, "run_times": {"this_calculation": ["RPBE relaxation in a fixed cell for the elastic constants, 3 runs (14 atoms, 6×6×6 k-mesh, spin-polarised): from 13 s (1 step) to 3.2 min (4 steps) on 16 vCPUs (Intel Xeon), summing to 6.2 min."]}}